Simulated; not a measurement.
{"formula": "Ni2Cu5Zn2", "space_group": "Cm", "property": "electric field gradients and quadrupole couplings", "method": {"name": "r²SCAN", "program": "our DFT code", "known_error": "In our tests on 74 crystals, 83 quadrupole couplings of various elements lay typically 10% from the measured ones, and within 25% four times in five, though small ones can be far off."}, "notes": ["The gradients are for atoms at rest. Vzz is the tensor's principal value of largest size. A coupling is the size of eQVzz/h, for the isotope's tabulated quadrupole moment Q (Stone, IAEA, INDC(NDS)-0833, 2021). A site's number counts its element's sites in the structure's order."], "caution": "Some of these results are doubtful; see the notes after them.", "structure": {"cell": {"a": 8.019, "b": 3.569, "c": 7.652, "beta": 108.59}, "sites": [["Ni", "2a", 0, 0, 0], ["Ni", "2a", 0.0017, 0, 0.3315], ["Cu", "2a", 0.0028, 0, 0.664], ["Cu", "2a", 0.3347, 0, 0.1117], ["Cu", "2a", 0.3373, 0, 0.4431], ["Cu", "2a", 0.6672, 0, 0.552], ["Cu", "2a", 0.6686, 0, 0.8904], ["Zn", "2a", 0.3373, 0, 0.7804], ["Zn", "2a", 0.6657, 0, 0.2209]], "relaxed_in": "r²SCAN", "starting_structure": "a calculated one from the Alexandria database"}, "values": {"sites": {"Ni1": {"Vzz_1e21_V_per_m2": -2.39, "asymmetry": 0.27, "isotope": "61Ni", "quadrupole_coupling_size_MHz": 9.38, "highest_NQR_line_MHz": 4.75}, "Ni2": {"Vzz_1e21_V_per_m2": -1.34, "asymmetry": 0.25, "isotope": "61Ni", "quadrupole_coupling_size_MHz": 5.24, "highest_NQR_line_MHz": 2.65}, "Cu1": {"Vzz_1e21_V_per_m2": -2.31, "asymmetry": 0.17, "Vzz_axis": "towards a neighbouring Ni", "isotope": "63Cu", "quadrupole_coupling_size_MHz": 12.3, "highest_NQR_line_MHz": 6.18}, "Cu2": {"Vzz_1e21_V_per_m2": 1.3, "asymmetry": 0.22, "Vzz_axis": "at 58° to its shortest bond (to Zn)", "isotope": "63Cu", "quadrupole_coupling_size_MHz": 6.9, "highest_NQR_line_MHz": 3.48}, "Cu3": {"Vzz_1e21_V_per_m2": -1.57, "asymmetry": 0.98, "isotope": "63Cu", "quadrupole_coupling_size_MHz": 8.33, "highest_NQR_line_MHz": 4.79}, "Cu4": {"Vzz_1e21_V_per_m2": 0.73, "asymmetry": 0.33, "Vzz_axis": "along its bonds to Cu and Zn", "isotope": "63Cu", "quadrupole_coupling_size_MHz": 3.87, "highest_NQR_line_MHz": 1.97}, "Cu5": {"Vzz_1e21_V_per_m2": 0.74, "asymmetry": 0.08, "Vzz_axis": "along its bonds to Cu and Zn", "isotope": "63Cu", "quadrupole_coupling_size_MHz": 3.96, "highest_NQR_line_MHz": 1.98}, "Zn1": {"Vzz_1e21_V_per_m2": 0.93, "asymmetry": 0.25, "isotope": "67Zn", "quadrupole_coupling_size_MHz": 2.75, "highest_NQR_line_MHz": 0.815}, "Zn2": {"Vzz_1e21_V_per_m2": 0.81, "asymmetry": 0.19, "isotope": "67Zn", "quadrupole_coupling_size_MHz": 2.39, "highest_NQR_line_MHz": 0.711}}}, "ground_state": {"method": "r²SCAN", "program": "our DFT code", "energy_above_hull_meV_per_atom": 38, "magnetic_order": "none"}, "notes_on_the_results": {"notes": ["At Cu4, a coarser mesh of k-points changes the gradient by 8%.", "At Cu5, a coarser mesh of k-points changes the gradient by 8%.", "By Löwdin's projections, Cu1's d orbitals hold 9.80 electrons, and dxy + dx²−y² − (dxz + dyz)/2 − dz² is +0.01, with z along the axis of Vzz; Cu2's d orbitals hold 9.79 electrons, and dxy + dx²−y² − (dxz + dyz)/2 − dz² is 0.00, with z along the axis of Vzz; Cu3's d orbitals hold 9.80 electrons, and dxy + dx²−y² − (dxz + dyz)/2 − dz² is 0.00, with z along the axis of Vzz. These counts move charge from anions to cations, so they compare only between sites with like neighbours, and to about 0.03 electron. A positive imbalance makes Vzz more positive, but uneven p orbitals, which aren't counted, often outweigh it.", "The gradient at Ni1 and Ni2 is less sure than the known error says. In our repeats of gradients over 0.3 × 10²¹ V/m² that passed our other checks, our DFT code's and VASP's sizes differed by over a quarter at 17 of 48 sites of Ni and 12 of 44 of Ir, against 4% of all others.", "At Ni1, Ni2, Zn1 and Zn2, a coarser mesh of k-points may change the gradient by up to a quarter, or by 0.04 × 10²¹ V/m² where it is small.", "Where the asymmetry is near 1, Vzz's sign and axis say little."]}, "run_times": {"this_property": ["Our DFT code, r²SCAN single point with electric field gradients, 2 runs (9 atoms): 53 s (1,944 k-points) and 2.0 min (3,920 k-points) on 16 vCPUs (AMD EPYC).", "Our DFT code, r²SCAN single point (9 atoms, 864 k-points): 35 s on 16 vCPUs (AMD EPYC).", "Together these used 55 vCPU-minutes."]}}